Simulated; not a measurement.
{"material": "Pb(001) on Ta-ended Ta₂N(10−11) (ε-Fe₂N structure)", "family": "metal films on conducting carbides and nitrides", "design": {"metal": "Pb(001)", "substrate": "Ta2N(10-11):Ta"}, "interface": "Pb(001) on Ta-ended Ta₂N(10−11) (ε-Fe₂N structure)", "metal_structure": "fcc", "model": "A clean film on a clean face, at 0 K. It is strained to a common cell with at least six of its atoms to a layer, and never to a smaller one or a multiple of that, even where the two lattices match, so it usually meets the face at many different sites. The work of adhesion is the work to part them, or twice the metal's surface energy if that is less. The contact angle follows from it by the Young–Dupré equation.", "method": "r²SCAN+rVV10 with PAW at 450 eV, in the DFT code. The learned potential PET-MAD searched for the face's reconstruction and the film's placing, and DFT relaxed the lowest that it found, with the ceramic's lower half held and the film's outer layers rigid. There is no dipole correction. Each material's crystal and surface energy, and an insulator's band edges, were calculated once beforehand, and aren't among this design's timed runs.", "check_against_measurements": {"summary": "The work of adhesion was compared with published wetting, mostly read at second hand (Samsonov 1980, Xiao 1996, Nicholas 1998, Frage 2002, and others). Nearly all is of liquid drops, whose works were divided by 0.78, the median ratio of the liquids' measured tensions to the calculated surface energies. Only six pairs on these crystals were scored, too few for a verdict. Changes between Ag, Cu, Co and Ni on TiN were 0.89 J/m² off, against 1.68 for predicting none. The one change of substrate was 2.7 J/m² off, against a single doubtful angle for Co on ZrN, so the least change is supported only for a change of metal. On TiN and TiC, Ag, Cu, Co and Sn came out 0.5 to 1.2 J/m² too high. Pairs that reacted in the laboratory or were disputed were left out, though some are allowed here, such as Co on TiC. The angle was not scored, and the height is unchecked. Those six are all on the rock salt structure. Two that were found later, Cu on Mo₂C and Ag on Ti₂SnC, were missed by 0.1 and 0.2 J/m². The second was calculated to wet fully, so its value is just twice silver's surface energy. The other structures are unchecked, as are films of Sb, Bi and compounds.", "properties": {"work of adhesion": {"bar": "missed, with an error in a change of 1.30 J/m² where at most 0.45 was allowed, on 4 independent changes where 8 were needed", "least_change_taken_as_resolved": "1.5 J/m²"}}}, "warnings": ["This face's ending names its highest atoms, or an ionic crystal's highest cation, which needn't make up its whole outer plane."], "caution": "Some of these results are doubtful; see the notes after them.", "work_of_adhesion_J_per_m2": 0.93, "work_to_part_J_per_m2": 2.6, "work_to_part_before_sides_relax_J_per_m2": 3.12, "work_to_part_by_PET_MAD_J_per_m2": 2.15, "given_back_as_sides_relax_J_per_m2": {"film": 0.42, "ceramic": 0.1}, "contact_angle_degrees": 0, "metal_surface_energy_J_per_m2": 0.47, "ceramic_surface_energy_mean_of_both_faces_J_per_m2": 3.28, "first_layer_above_highest_ceramic_atom_angstrom": 1.54, "first_layer_to_nearest_ceramic_atom": {"Pb–Ta": {"least_angstrom": 2.86, "mean_angstrom": 2.93, "film_atoms": 6, "film_atoms_near_the_least": 6, "near_means_within_angstrom": 0.35}, "Pb–N": {"least_angstrom": 3.23, "mean_angstrom": 3.62, "film_atoms": 6, "film_atoms_near_the_least": 2, "near_means_within_angstrom": 0.35}}, "in_the_top_angstrom_of_a_cell_of_the_bare_face": "3 Ta", "area_angstrom2": 70.9, "film_principal_strains": [0.0317, -0.0664], "angle_as_laid_between_film_shortest_in_plane_bond_and_face_shortest_repeat_degrees": 20.0, "k_mesh": [4, 3, 1], "crystals": ["Ta₂N is indexed in P-31m, with a = 5.279 Å, c = 4.921 Å, as DFT relaxed it. It started from the Materials Project's entry mp-1079438, which PET-MAD relaxed first."], "structure_relaxed_by_PET_MAD": {"cell_angstrom": [[5.286, 4.913, 0.0], [-9.147, 4.913, 0.0], [0.0, 0.0, 30.033]], "elements": ["Ta", "Ta", "Ta", "Ta", "Ta", "Ta", "N", "N", "Ta", "Ta", "N", "N", "Ta", "Ta", "N", "N", "Ta", "Ta", "Ta", "Ta", "Ta", "Ta", "Ta", "Ta", "N", "N", "Ta", "Ta", "N", "N", "Ta", "Ta", "N", "N", "Ta", "Ta", "Ta", "Ta", "Ta", "Ta", "Ta", "Ta", "N", "N", "Ta", "Ta", "N", "N", "Ta", "Ta", "N", "N", "Ta", "Ta", "Pb", "Pb", "Pb", "Pb", "Pb", "Pb", "Pb", "Pb", "Pb", "Pb", "Pb", "Pb", "Pb", "Pb", "Pb", "Pb", "Pb", "Pb", "Pb", "Pb", "Pb", "Pb", "Pb", "Pb"], "positions_angstrom": [[-2.185, 2.899, 14.791], [-4.057, 7.847, 14.727], [-4.802, 2.762, 14.086], [2.455, 2.755, 14.107], [-1.841, 5.879, 13.619], [0.083, 0.957, 13.672], [0.231, 5.759, 13.364], [-6.986, 5.771, 13.356], [2.323, 5.669, 13.03], [-4.886, 5.67, 13.022], [-1.454, 2.254, 12.876], [-3.372, 7.171, 12.837], [-1.924, 8.737, 12.626], [0.005, 3.803, 12.663], [-5.067, 3.705, 12.21], [2.149, 3.697, 12.232], [-2.881, 3.606, 11.974], [-4.82, 8.51, 11.957], [0.019, 6.662, 11.367], [-7.208, 6.663, 11.37], [-0.961, 1.52, 10.903], [-2.894, 6.433, 10.885], [-5.246, 4.566, 10.258], [1.97, 4.564, 10.268], [-3.102, 4.453, 9.996], [4.115, 4.453, 9.996], [-2.895, 9.261, 9.728], [-0.965, 4.348, 9.728], [0.506, 5.871, 9.438], [-6.71, 5.871, 9.438], [-3.318, 2.492, 9.107], [-5.249, 7.405, 9.107], [-1.193, 2.412, 8.883], [-3.124, 7.325, 8.883], [-0.985, 7.188, 8.646], [0.946, 2.275, 8.646], [3.951, 5.369, 8.083], [-3.265, 5.369, 8.083], [0.833, 5.086, 7.452], [-6.384, 5.086, 7.452], [-1.4, 3.26, 6.89], [-3.331, 8.173, 6.89], [-1.196, 8.068, 6.614], [0.734, 3.155, 6.614], [-4.347, 3.144, 6.505], [2.87, 3.144, 6.505], [-2.792, 4.616, 6.042], [4.425, 4.616, 6.042], [-1.303, 6.143, 5.957], [0.628, 1.229, 5.957], [0.75, 6.242, 5.5], [-6.467, 6.242, 5.5], [2.795, 5.922, 5.64], [-4.422, 5.922, 5.64], [0.787, 6.68, 16.795], [-1.626, 8.719, 15.97], [-3.496, 13.2, 16.031], [1.936, 10.149, 16.043], [-5.946, 6.778, 17.042], [-5.434, 10.094, 16.066], [0.151, 4.887, 19.216], [-3.037, 6.376, 19.147], [-5.371, 9.248, 19.23], [2.946, 7.754, 18.842], [-0.353, 8.855, 19.262], [-2.82, 11.418, 19.372], [-0.473, 6.772, 22.056], [-2.641, 9.229, 22.056], [-4.81, 11.685, 22.056], [2.17, 9.229, 22.056], [-5.284, 6.772, 22.056], [-7.452, 9.229, 22.056], [-0.711, 4.316, 24.533], [-2.879, 6.772, 24.533], [-5.047, 9.229, 24.533], [1.932, 6.772, 24.533], [-0.236, 9.229, 24.533], [-2.404, 11.685, 24.533]]}, "structure_relaxed_by_DFT": {"cell_angstrom": [[5.286, 4.913, 0.0], [-9.147, 4.913, 0.0], [0.0, 0.0, 30.033]], "elements": ["Ta", "Ta", "Ta", "Ta", "Ta", "Ta", "N", "N", "Ta", "Ta", "N", "N", "Ta", "Ta", "N", "N", "Ta", "Ta", "Ta", "Ta", "Ta", "Ta", "Ta", "Ta", "N", "N", "Ta", "Ta", "N", "N", "Ta", "Ta", "N", "N", "Ta", "Ta", "Ta", "Ta", "Ta", "Ta", "Ta", "Ta", "N", "N", "Ta", "Ta", "N", "N", "Ta", "Ta", "N", "N", "Ta", "Ta", "Pb", "Pb", "Pb", "Pb", "Pb", "Pb", "Pb", "Pb", "Pb", "Pb", "Pb", "Pb", "Pb", "Pb", "Pb", "Pb", "Pb", "Pb", "Pb", "Pb", "Pb", "Pb", "Pb", "Pb"], "positions_angstrom": [[-2.192, 3.011, 14.73], [-4.05, 7.983, 14.655], [-4.804, 2.801, 14.067], [2.452, 2.792, 14.089], [-1.836, 5.887, 13.605], [0.099, 0.993, 13.651], [0.233, 5.781, 13.346], [-6.987, 5.795, 13.338], [2.331, 5.685, 13.006], [-4.882, 5.685, 13.011], [-1.441, 2.272, 12.863], [-3.369, 7.179, 12.833], [-1.929, 8.755, 12.545], [-0.0, 3.831, 12.564], [-5.076, 3.714, 12.183], [2.141, 3.702, 12.21], [-2.896, 3.594, 11.938], [-4.831, 8.499, 11.92], [0.051, 6.66, 11.353], [-7.178, 6.662, 11.355], [-0.952, 1.518, 10.887], [-2.892, 6.433, 10.879], [-5.249, 4.56, 10.235], [1.967, 4.557, 10.243], [-3.102, 4.453, 9.996], [4.115, 4.453, 9.996], [-2.895, 9.261, 9.728], [-0.965, 4.348, 9.728], [0.506, 5.871, 9.438], [-6.71, 5.871, 9.438], [-3.318, 2.492, 9.107], [-5.249, 7.405, 9.107], [-1.193, 2.412, 8.883], [-3.124, 7.325, 8.883], [-0.985, 7.188, 8.646], [0.946, 2.275, 8.646], [3.951, 5.369, 8.083], [-3.265, 5.369, 8.083], [0.833, 5.086, 7.452], [-6.384, 5.086, 7.452], [-1.4, 3.26, 6.89], [-3.331, 8.173, 6.89], [-1.196, 8.068, 6.614], [0.734, 3.155, 6.614], [-4.347, 3.144, 6.505], [2.87, 3.144, 6.505], [-2.792, 4.616, 6.042], [4.425, 4.616, 6.042], [-1.303, 6.143, 5.957], [0.628, 1.229, 5.957], [0.75, 6.242, 5.5], [-6.467, 6.242, 5.5], [2.795, 5.922, 5.64], [-4.422, 5.922, 5.64], [0.659, 6.754, 16.785], [-1.63, 8.812, 15.948], [-3.497, 13.234, 15.949], [1.845, 10.218, 15.991], [-5.865, 6.991, 17.041], [-5.574, 10.149, 15.933], [0.2, 4.898, 19.146], [-2.916, 6.399, 19.131], [-5.252, 9.335, 19.174], [3.236, 7.768, 18.23], [-0.263, 8.996, 19.164], [-2.722, 11.379, 19.299], [-0.448, 6.725, 21.885], [-2.616, 9.181, 21.885], [-4.784, 11.638, 21.885], [2.195, 9.181, 21.885], [-5.259, 6.725, 21.885], [-7.427, 9.181, 21.885], [-0.685, 4.268, 24.362], [-2.853, 6.725, 24.362], [-5.022, 9.181, 24.362], [1.958, 6.725, 24.362], [-0.21, 9.181, 24.362], [-2.379, 11.638, 24.362]]}, "work_of_adhesion_is_capped": "The calculated work to part is larger than the metal's own work of cohesion, so the work of adhesion is the latter. The work to part is the interface's, and a margin of under about 0.1 J/m² doesn't settle which would break first.", "notes_on_the_results": {"warnings": ["The first layer's atoms have moved sideways against one another by 1.1 Å in rms, so that layer has turned or rearranged under the rest of the film, and the results are for that structure. In PET-MAD this placing takes 2.15 J/m² to part, against a median of 2.15 for all 16."]}, "run_times": ["search of a film's placings with PET-MAD (78 atoms): 113 s on 16 vCPUs (AMD EPYC).", "r²SCAN+rVV10 relaxation of a slab, 5 runs (24 to 78 atoms): 38 to 326 s each on 16 vCPUs (AMD EPYC)."]}